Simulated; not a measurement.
{"formula": "Ba2MgBiSb", "space_group": "Cmc2_1", "property": "surface energy and band edges", "of": {"face": "(0 1 0)", "termination": "Ba, with Bi at 0.61 Å beneath it as cut"}, "method": {"name": "r²SCAN+rVV10 on a slab, with HSE06 for the band edges that are marked so", "program": "dft", "known_error": "In our tests on ten faces, ionisation energies were on average 0.4 eV off in HSE06 and 0.8 in r²SCAN, and up to 1.1 and 1.7 too low (MgO), and seven faces' affinities 0.3 and 0.4 eV off on average, and up to 0.9 and 1.2; the surface energy is untested."}, "notes": ["The cut breaks 9.6 Ba–Bi (3.53 Å) bonds per nm², besides 4.8 Ba–Mg (4.10 Å) contacts, for the two new faces together.", "The slab is bare and stoichiometric. A learned potential (PET-OMat) chose its cut and starting positions, from which r²SCAN+rVV10 relaxed it, with its middle held. A reconstruction may have been missed.", "The remaining notes are on the crystal's structure and ground state.", "The ground state's two gaps alone don't show whether spin–orbit coupling has inverted the bands.", "Without spin–orbit coupling, the gap in r²SCAN+rVV10 of a compound of Pb, Bi or Po can be far wider than the real one, as it is in PbTe and Bi₂Te₃.", "With spin–orbit coupling a gap in r²SCAN+rVV10 is usually too narrow, unless the bands are inverted, so it needn't be nearer the real one than the gap without."], "caution": "Some of these results are doubtful; see the notes after them.", "values": {"surface_energy_J_per_m2": 0.62, "ionisation_energy_eV": 3.17, "electron_affinity_eV": 2.18, "ionisation_energy_hse06_eV": 3.25, "electron_affinity_hse06_eV": 2.06, "gap_at_face_eV": 0.99, "tensile_surface_stress_averaged_over_directions_N_per_m": 0.0, "outer_atoms_move_out_from_slab_middle_A": {"Ba": -0.28}}, "structure": {"cell": {"a": 4.957, "b": 18.597, "c": 8.423}, "sites": [["Ba", "4a", 0, 0.033, 0], ["Ba", "4a", 0, 0.2022, 0.3171], ["Mg", "4a", 0, 0.4085, 0.145], ["Bi", "4a", 0, 0.1693, 0.7258], ["Sb", "4a", 0, 0.44, 0.7946]], "relaxed_in": "r²SCAN+rVV10", "starting_structure": "a calculated one from the Open Quantum Materials Database", "slab": {"atoms": 30, "thickness_A": 27.9, "surface_cell": {"a": 4.96, "b": 8.42, "gamma": 90.0}}}, "ground_state": {"method": "r²SCAN+rVV10", "program": "dft", "energy_above_hull_meV_per_atom": 5, "magnetic_order": "none"}, "notes_on_the_results": {"notes": ["The values leave out spin–orbit coupling, which takes the crystal's gap from 0.99 to 0.69 eV, and can move both band edges. If it inverts the bands, the real face may have states that cross the gap."]}, "run_times": {"this_property": ["The learned potential PET-OMat, first guess at the structure, which DFT may not use (10 atoms): 11 s on 4 vCPUs (Intel Xeon).", "The learned potential PET-OMat, screening and relaxations of candidate slabs, 3 runs (at most 128 atoms): from 24 s (1 face) to 3.1 min (13 faces) on 16 vCPUs (AMD EPYC), summing to 4.2 min.", "r²SCAN+rVV10 relaxation in a fixed cell, 7 runs (cell with vacuum): from 26 s (20 atoms, 15 k-points, 4 steps) to 19 min (80 atoms, 16 k-points, 7 steps) on 16 vCPUs (Intel Xeon), summing to 34 min.", "r²SCAN+rVV10 single point, 16 runs: from 16 s (20 atoms, 72 k-points) to 9.6 min (80 atoms, 33 k-points, cell with vacuum) on 16 vCPUs, summing to 43 min.", "r²SCAN+rVV10 single point, 3 runs: from 28 s (20 atoms, 8 k-points, cell with vacuum) to 38 s (10 atoms, 96 k-points) on 4 vCPUs (Intel Xeon), summing to 1.7 min.", "r²SCAN+rVV10 single point with band energies, 3 runs (cell with vacuum): from 2.1 min (30 atoms, 24 k-points, bands at 22 k-points) to 15 min (80 atoms, 33 k-points, bands at 13 k-points) on 16 vCPUs (Intel Xeon), summing to 25 min.", "r²SCAN+rVV10 single point with band energies (10 atoms, 48 k-points, bands at 1 k-point): 16 s on 4 vCPUs (Intel Xeon).", "HSE06 single point with band energies (10 atoms, 48 k-points, bands at 2 k-points): 39 s on 32 vCPUs (AMD EPYC).", "HSE06 single point, 3 runs (cell with vacuum): from 1.7 min (20 atoms, 8 k-points) to 16 min (60 atoms, 5 k-points) on 16 vCPUs (Intel Xeon), summing to 21 min.", "Together these used 34 vCPU-hours.", "These runs were for 4 cuts of its faces together."]}}